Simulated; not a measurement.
{"formula": "LaBr3", "space_group": "P6_3/m", "property": "relaxed structure and ground state", "method": {"name": "BLYP", "program": "dft", "in_general": "The crystal is relaxed with density functional theory in a plane-wave PAW code, using BLYP, a GGA functional, with spin. DFT starts from a learned potential's guess (PET-MAD or PET-OMat) where that lies near the starting structure, and from the starting structure too where the guess goes far. A few collinear magnetic orders are tried wherever a moment survives, and the relaxation keeps the starting symmetry unless such an order lowers it. All this is at 0 K, for perfectly ordered crystals, without zero-point energy, spin–orbit coupling, a Hubbard U or long-range dispersion forces."}, "structure": {"cell": {"a": 8.504, "c": 4.496}, "sites": [["La", "2c", "1/3", "2/3", 0.25], ["Br", "6h", 0.3964, 0.0942, 0.25]], "relaxed_in": "BLYP", "starting_structure": "a measured one from the Crystallography Open Database", "before_relaxation": {"space_group": "P6_3/m", "cell": {"a": 7.965, "c": 4.512}, "sites": [["La", "2c", "1/3", "2/3", 0.25], ["Br", "6h", 0.3851, 0.0863, 0.25]]}}, "values": {"volume_Å3_per_atom": 35.19, "density_g_per_cm3": 4.47, "formation_energy_eV_per_atom": -2.062, "band_gap_eV": 2.67, "least_direct_gap_eV": 2.72, "magnetic_order": "none"}, "measured": ["Measured at an unlisted temperature: a = 7.965 Å and c = 4.512 Å (Krämer et al., Zeitschrift für anorganische und allgemeine Chemie 575, 61, 1989; COD 1540318). The relaxed volume is 13.6% larger. In the measured cell, the relaxed fractional coordinates put every atom within 0.08 Å of its measured place."], "notes_on_the_results": {"notes": ["Relaxed LaBr₃: space group P6_3/m, 8 atoms in the primitive cell, 35.19 Å³ per atom, 4.47 g/cm³", "Neighbours: La has 9 Br (6 at 3.13 and 3 at 3.40 Å) [LaBr₉ tricapped trigonal prism]. Br has 3 La (2 at 3.13 and 1 at 3.40 Å).", "Formation energy: −2.062 eV per atom, from double hcp La (space group P6_3/mmc) and solid Br₂ (space group Cmce).", "Magnetism: no moments survive from a start with parallel spins.", "Band gap (BLYP): 2.67 eV, indirect, from Γ to A. The least direct gap is 2.72 eV, at Γ."]}, "run_times": {"this_calculation": ["BLYP single point (8 atoms, 45 k-points, spin-polarised): 18 s on 4 vCPUs (Intel Xeon).", "BLYP relaxation, 3 runs (8 atoms): from 8 s (45 k-points, 6 steps) to 8 s (225 k-points, 2 steps) on 4 vCPUs, summing to 24 s.", "BLYP single point with band energies, 2 runs (8 atoms, 45 k-points): 5 s (bands at 12 k-points) and 7 s (bands at 58 k-points) on 4 vCPUs (Intel Xeon).", "Together these used 3.6 vCPU-minutes."]}}